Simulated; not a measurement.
{"formula": "TaFe2", "space_group": "P6_3/mmc", "property": "dilute substitutional solute", "of": {"solute": "Si"}, "method": {"name": "r²SCAN supercell, relaxed in a fixed cell and corrected for its strain", "program": "dft", "known_error": "In pure non-magnetic metals, plain r²SCAN missed 22 measured heats of solution by 0.13 eV on average and up to 0.5, 32 changes of volume by 0.6 Å³ and up to 3.8, with transition metals' the worst, and 18 bindings with a vacancy by 0.07 eV and up to 0.2, and all three heats at saturation were 0.3 to 0.7 eV too high; no compound was checked; no magnet was checked in this functional."}, "notes": ["One atom of Si took the place of one of Fe or Ta in a ferromagnetic supercell of 48 atoms that repeats every 9.3 Å, and the atoms were relaxed in the fixed cell. Each of three unlike sites was calculated.", "An element's sites are numbered in the order in which the structure lists them.", "The values leave out spin–orbit coupling.", "The remaining notes are on the crystal's structure and ground state.", "r²SCAN can give a metal moments that are too large, or that the real one lacks, and can choose the wrong order."], "structure": {"cell": {"a": 4.863, "c": 7.907}, "sites": [["Ta", "4f", "1/3", "2/3", 0.0578], ["Fe", "2a", 0, 0, 0], ["Fe", "6h", 0.8307, 0.6614, 0.25]], "relaxed_in": "r²SCAN", "starting_structure": "a calculated one from the Materials Project"}, "values": {"replaces": "Fe", "site": ["Fe", "2a", 0, 0, 0], "heat_of_solution_from_its_element_eV": -1.68, "chemical_potential_of_the_replaced_atom_for_that_heat_from_its_element_eV": -0.05, "heat_of_solution_at_saturation_eV": 0.12, "change_of_volume_Å3_per_solute_atom": -2.3}, "ground_state": {"method": "r²SCAN", "program": "dft", "energy_above_hull_meV_per_atom": 0, "magnetic_order": "ferromagnetic"}, "notes_on_the_results": {"notes": ["Its heat of solution on Fe1 is −1.68 eV, counted from Si (space group Fd-3m), so dissolving it gives off heat. That is for the growth of the host that favours the solute most, with a chemical potential, counted from the element at 0 K, of −0.05 eV for Fe, in equilibrium with solid Ta₆Fe₇ from the Materials Project. The heat would be −1.51 eV on Fe2 and −0.04 eV on Ta, in the growth that favours each. So those differences needn't be site preferences. The Si prefers the site of Fe1 to that of Ta by 1.74 eV where the host is grown poorest in Fe, and the site of Fe1 to that of Ta by 1.58 eV where it is poorest in Ta. At saturation the heat on Fe1 is 0.12 eV, with chemical potentials, counted from the elements at 0 K, of −1.74 eV for Si and 0.00 eV for Fe, in equilibrium with solid Ta₂Fe₃Si (structure by analogy). That heat depends on how stable solid Ta₂Fe₃Si really is, for which only a predicted structure was used. The higher the heat at saturation, the less dissolves.", "With the Si on Fe1, relaxing moves the nearest atoms: 6 Fe by under 0.01 Å; 6 Ta by 0.02 Å inwards. The Si stays on the site, and as nearest neighbours has 6 Fe at 2.44 Å and 6 Ta at 2.82 Å. By the cell's stress and the host's bulk modulus, each atom of Si would shrink the crystal by 2.3 Å³, or 17% of a mean atom's volume. The Si has next to no moment. It changes the crystal's net moment by −3.20 μB.", "On Fe2 the Si would change the volume by −2.1 Å³, and has 6 Fe at 2.40 to 2.46 Å and 6 Ta at 2.82 to 2.85 Å. On Ta it would change the volume by −5.6 Å³, and has 12 Fe at 2.81 to 2.84 Å and 4 Ta at 2.89 to 2.94 Å.", "No site between the atoms was calculated. Each cell was relaxed again after the Si had been pushed 0.3 Å off its place, so that no symmetry could hold it. That gained no more than 0.02 eV. A lower form may still have been missed. Zero-point motion and the entropy of vibrations are left out."]}, "run_times": {"this_property": ["Choice of a supercell: 2 s on 16 vCPUs (Intel Xeon).", "r²SCAN single point (12 atoms, 960 k-points, spin-polarised): 3.5 min on 16 vCPUs (Intel Xeon).", "r²SCAN single point, 5 runs (spin-polarised): from 2.0 min (12 atoms, 960 k-points) to 5.7 min (48 atoms, 240 k-points) on 16 vCPUs, summing to 18 min.", "r²SCAN relaxation in a fixed cell, 9 runs (48 atoms, 3×3×3 k-mesh, spin-polarised): from 46 s (4 steps) to 2.8 min (5 steps) on 16 vCPUs (AMD EPYC), summing to 14 min.", "Together these used 9.6 vCPU-hours.", "Its runs, timed or not, include those on the perfect crystal, but not any shared ones behind its elements' energies and its competing phases."]}}